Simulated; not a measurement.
{"formula": "FeGaF5", "space_group": "Immm", "property": "effective masses", "method": {"name": "r²SCAN+U without spin–orbit coupling or phonons, as the bare bands' conductivity masses, averaged over each edge's carriers at 300 K", "program": "The DFT code and BoltzTraP2 26.3.1"}, "notes": ["A carrier's mass is the harmonic mean over directions.", "The distance to the next band is the least at one k-point, among the states within 0.1 eV of the edge.", "The masses are averaged over magnetic domains.", "The moments are held in their order, which a real crystal may have lost at 300 K. Another order, even of nearly the same energy, can halve or double a heavy mass.", "Values are capped at 50 mₑ. A heavier mass is only rough, and the interpolation's noise can make it far too light.", "These masses can depend strongly on the U, and with the same U two codes differed by a quarter in one of our tests. Real carriers in such a crystal may hop as small polarons, which are left out.", "The remaining notes are on the crystal's structure and ground state.", "In our tests on five chlorides and bromides, the gap in r²SCAN with a U was up to 1.5 eV too narrow. We have tested no fluoride, whose gap may be several eV too narrow.", "r²SCAN+U can choose the wrong magnetic order, or give one to a crystal that really has none."], "caution": "Some of these results are doubtful; see the notes after them.", "structure": {"cell": {"a": 3.707, "b": 6.289, "c": 7.632}, "sites": [["Fe", "2a", 0, 0, 0], ["Ga", "2c", 0.5, 0.5, 0], ["F", "2d", 0.5, 0, 0.5], ["F", "4h", 0, 0.3004, 0.5], ["F", "4i", 0, 0, 0.2535]], "relaxed_in": "r²SCAN+U (U = 2.5 eV on Fe)", "starting_structure": "a calculated one from the Alexandria database"}, "values": {"electron_mass_mₑ": 0.51, "electron_masses_by_direction_mₑ": {"along a": 0.48, "along b": 0.5, "along c": 0.57}, "electron_density_of_states_mass_mₑ": 0.51, "effective_density_of_conduction_states_at_300_K_per_cm3": 9.1e+18, "distance_to_the_next_conduction_band_of_its_spin_eV": 0.66, "hole_mass_mₑ": "over 50", "hole_masses_by_direction_mₑ": {"along a": "over 50", "along c": "over 50", "along b": "over 50"}, "hole_density_of_states_mass_mₑ": 41, "effective_density_of_valence_states_at_300_K_per_cm3": 6.6e+21, "distance_to_the_next_valence_band_of_its_spin_eV": 1.7}, "ground_state": {"method": "r²SCAN+U", "program": "dft", "energy_above_hull_meV_per_atom": 27, "magnetic_order": "antiferromagnetic"}, "notes_on_the_results": {"notes": ["Holes: 350 mₑ along a, 1100 along c and 1500 along b, with a harmonic mean of 670. Their density-of-states mass, with all bands and valleys, is 41.2 mₑ. At the edge's own wavevector, the next band of its spin lies 1.74 eV lower. Among the states within 0.1 eV of the edge, that vertical distance falls to about 1.70 eV.", "The magnetic cell is twice as large as the crystal's primitive cell. That folds the bands, so the next band can be the same one, brought from another wavevector."], "on_the_method": {"known_error": "We have no test on magnets or on bands as narrow as its holes', whose masses depend strongly on the functional and the U, and whose real carriers often hop as small polarons."}}, "run_times": {"this_property": ["r²SCAN+U single point with band energies, 6 runs (14 atoms, 250 k-points, spin-polarised): from 16 s (bands at 73 k-points) to 36 s (bands at 320 k-points) on 16 vCPUs (AMD EPYC), summing to 2.4 min.", "BoltzTraP2, band interpolation and Boltzmann transport (14 atoms, 4 bands, 292 irreducible k-points): 20 s on 4 vCPUs (AMD EPYC).", "Together these used 39 vCPU-minutes."]}}